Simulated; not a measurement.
{"formula": "Y6MgZn2", "space_group": "Immm", "property": "optical response and colour of a metal", "method": {"name": "r²SCAN", "program": "dft", "known_error": "In our tests on 21 metals, its reflectance near 633 nm missed the measured one by 4 percentage points in the median, but by 19 to 28 in copper, TiN and AuAl₂, and in an earlier test by 38 in VN."}, "notes": ["The spectrum is that of independent particles, without local fields or spin–orbit coupling. The free electrons' damping isn't calculated, but taken as 0.1 eV. The transitions between bands are smeared by 0.1 eV, and their lifetimes, which would smooth peaks and dips, are left out.", "A reflectance is a flat surface's at normal incidence, and the colour is that of its mirror reflection in daylight. They and ε are means over polarisations. The film is free-standing and has that mean ε, and the sunlight is AM1.5G. The sphere is far smaller than the wavelength, and a value for a range is a mean over photon energy.", "The lowest plasmon is taken as the first energy at which ε₁ rises through zero with an ε₂ under 2, or under 5 if that zero is sharp. The strongest peak of energy loss can lie far higher. Over 8 eV ε₁ often grazes zero, so the plasmon can be many eV wide, and another zero could have counted. Its energy hasn't been tested against measurement."], "structure": {"cell": {"a": 9.785, "b": 9.956, "c": 10.324}, "sites": [["Y", "8l", 0, 0.2899, 0.3163], ["Y", "8m", 0.2053, 0, 0.2389], ["Y", "8n", 0.1835, 0.2774, 0], ["Mg", "2a", 0, 0, 0], ["Mg", "2c", 0.5, 0.5, 0], ["Zn", "4e", 0.364, 0, 0], ["Zn", "4j", 0.5, 0, 0.3785]], "relaxed_in": "r²SCAN", "starting_structure": "a calculated one from the Alexandria database"}, "values": {"unscreened_plasma_energy_of_free_electrons_eV": 1.64, "least_unscreened_plasma_energy_over_polarisations_eV": 1.28, "polarisation_of_plasmon_and_onset": "along a", "lowest_plasmon_eV": 12.26, "interband_onset_eV": null, "reflectance_percent": {"450 nm": 52, "550 nm": 50, "633 nm": 60, "650 nm": 61}, "permittivity_at_633_nm": {"ε1": -7.0, "ε2": 13}, "interband_ε2": {"0.5 eV": 81, "0.75 eV": 51, "1 eV": 37, "1.25 eV": 31, "1.5 eV": 22, "2 eV": 12, "3 eV": 8.5, "5 eV": 4.7}, "plasmonic_quality_−ε1/ε2_at_633_nm": 0.54, "colour_CIELAB": {"L*": 77, "a*": 6, "b*": 1, "C*": 6}, "sunlight_absorbed_by_an_opaque_piece_percent": 40, "daylight_through_a_10_nm_film_percent": 37, "width_of_hyperbolic_range_eV": 0.0, "absorption_of_a_small_sphere_in_water_um2_per_um3": {"400 to 700 nm": 25, "700 to 1350 nm": 5.6}, "mean_interband_ε2_from_800_to_2500_nm": 41}, "ground_state": {"method": "r²SCAN", "program": "dft", "energy_above_hull_meV_per_atom": 39, "magnetic_order": "none"}, "notes_on_the_results": {"notes": ["The free electrons' plasma energy is 1.64 eV (1.9 along a, 1.3 along b and 1.6 along c). The plasmon is given for light polarised along a, where the crystal conducts best. That polarisation's ε₁ first rises through zero at 0.25 eV, but with an ε₂ of 141 that is too damped to count as a plasmon. The lowest zero that is sharp, or has little loss, is the plasmon at 12.26 eV.", "Up to 8 eV, the mean ε₂ of the transitions between bands has a local peak of 5.5 at 5.6 eV. For light polarised along a, the ε₂ of the transitions between bands is already over 1 at 0.3 eV, the lowest energy that is looked at, so no onset is given. A clear window, in which it stays under 1 just above the plasmon, is looked for only where the plasmon lies under 5 eV.", "At 633 nm, depending on the polarisation, it reflects 60% along a, 56% along b and 64% along c, a contrast of 9 points by the unrounded values.", "Between 0.5 and 5 eV, a small sphere of it in water absorbs with its most prominent peak at 4.20 eV, where its cross-section for each volume is 77 μm² per μm³ and ε is −1.6 + 4.6i for the polarisation that absorbs most. The sphere's plasmon needs ε₁ near −3.5 and a small ε₂.", "From 4.27 eV to 4.71 eV, ε₁ is negative for one polarisation and positive for another, and that is the widest of several such stretches. But to count as hyperbolic it has to be larger in size than ε₂ in both, and no such range is 0.05 eV wide. Within that stretch it comes nearest at 4.47 eV, where ε is −0.79 + 4.0i along a, 0.87 + 4.5i along b and −0.29 + 3.9i along c."]}, "run_times": {"this_property": ["r²SCAN single point with independent-particle optics (18 atoms, 5×5×5 k-mesh, 298 bands, k·p interpolation between the k-points): 83 s on 16 vCPUs (Intel Xeon)."]}}